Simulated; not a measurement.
{"formula": "GaS", "space_group": "P6_3/mmc", "property": "the gap and the moments in a hybrid functional", "method": {"name": "a hybrid functional, starting from the crystal as relaxed in r²SCAN+rVV10", "program": "dft", "settings": {"hybrid": "PBE0"}, "run_in": "PBE0", "as_run": ["The DFT code calculated the crystal as relaxed in r²SCAN+rVV10, with no atom moved, in PBE0, which has 25% exact exchange at every range, with the rest of exchange and correlation from PBE."], "in_general": "Bands and any moments are made self-consistent in the hybrid from the ground state's magnetic order, with atoms held and without spin–orbit coupling. The less a crystal screens, the more exact exchange it needs. In our tests against 125 nonmagnetic solids' measured gaps, HSE06 was mostly nearer where PBE0 gave under 5 eV, which averaged 0.5 too wide. PBE0 was nearer above. Beyond 6.5 eV both fell short. The DFT code gives the levels and the moments, and our own scripts find the band edges among them."}, "notes": ["The DFT code calculated the crystal as relaxed in r²SCAN+rVV10, with no atom moved, in PBE0, which has 25% exact exchange at every range, with the rest of exchange and correlation from PBE."], "structure": {"cell": {"a": 3.579, "c": 15.565}, "sites": [["Ga", "4f", "1/3", "2/3", 0.1717], ["S", "4f", "1/3", "2/3", 0.6029]], "relaxed_in": "r²SCAN+rVV10", "starting_structure": "a measured one from the Crystallography Open Database"}, "values": {"band_gap_by_PBE0_in_eV": 3.02}, "notes_on_the_results": {"notes": ["Band gap (PBE0): 3.02 eV, indirect, from Γ to M. The least direct gap is 3.43 eV, at Γ. r²SCAN+rVV10's own gap is 1.86 eV, and its least direct gap is 2.24 eV."]}, "run_times": {"this_calculation": ["PBE0 single point with band energies (8 atoms, 98 k-points, bands at 4 k-points): 61 s on 16 vCPUs (AMD EPYC)."]}}